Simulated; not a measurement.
{"formula": "CrPd2Pt", "space_group": "I-4m2", "property": "Bader charges", "method": {"name": "r²SCAN, with Bader's analysis of the density", "program": "our DFT code", "known_error": "In our tests on over 100 crystals, our DFT code's and VASP's mean charges of an element differed by 0.01 e in the median, and by about 0.3 e at most, in perchlorates, where our DFT code's match a calculation with all the electrons."}, "notes": ["A Bader charge is not an oxidation state: in a salt it's usually smaller, and in an alloy it also counts how the atoms share the space.", "Our own script averages the atoms' charges, and gives any maximum of the density on a bond between two like atoms of a non-metal or metalloid to those atoms.", "Electrons between the atoms, as in an electride, count as an atom's unless the density has a maximum there.", "The values leave out spin–orbit coupling.", "The remaining notes are on the crystal's structure and ground state.", "r²SCAN puts the magnetic metals Cr, Fe and Co too low in energy beside many of their compounds, so one that has been made can seem unstable, most of all where that element is among its competing phases.", "r²SCAN can give a metal moments that are too large, or that the real one lacks, and can choose the wrong order."], "structure": {"cell": {"a": 3.886, "c": 7.808}, "sites": [["Cr", "2a", 0, 0, 0], ["Pd", "2b", 0, 0, 0.5], ["Pd", "2c", 0, 0.5, 0.25], ["Pt", "2d", 0, 0.5, 0.75]], "relaxed_in": "r²SCAN", "starting_structure": "a calculated one from the Alexandria database"}, "values": {"mean_charges_e": {"Cr": 1.1, "Pd": -0.23, "Pt": -0.63}, "mean_basin_volumes_Å3": {"Cr": 10.2, "Pd": 15.3, "Pt": 18.1}}, "ground_state": {"method": "r²SCAN", "program": "our DFT code", "energy_above_hull_meV_per_atom": 21, "magnetic_order": "antiferromagnetic"}, "run_times": {"this_property": ["Our DFT code, r²SCAN single point with Bader charges (8 atoms, 810 k-points, spin-polarised): 63 s on 16 vCPUs (AMD EPYC)."]}}